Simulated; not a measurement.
{"formula": "La2(C3H2O6)3·6H2O", "space_group": "R32", "property": "band gap under pressure", "method": {"name": "r²SCAN+rVV10, from cells of slightly less and more volume with the shape and atoms relaxed, at 0 K", "program": "dft", "known_error": "In our tests of r²SCAN on nine mostly stiff crystals without moments, the gap's dE/d ln V was on average 1.0 eV from the measured one and its dE/dP 7 meV per GPa, though a soft crystal's error per GPa can be many times that."}, "notes": ["Its molecules, chains or layers are only weakly bound to one another, so the modulus, and any slope per GPa, is rough.", "The remaining notes are on the crystal's structure and ground state.", "The gap in r²SCAN+rVV10 is typically 20 to 30% too narrow, by our tests."], "values": {"gap_slope_with_pressure_meV_per_GPa": -42.5, "gap_slope_with_log_volume_eV": 1.57, "least_direct_gap_slope_with_log_volume_eV": 1.78, "hydrostatic_bulk_modulus_GPa": 37.0}, "structure": {"cell": {"a": 9.725, "c": 21.002}, "sites": [["La", "6c", 0, 0, 0.2282], ["H", "18f", 0.0234, 0.832, 0.647], ["H", "18f", 0.0707, 0.5724, 0.7838], ["H", "18f", 0.0923, 0.8436, 0.8759], ["C", "9d", 0.462, 0, 0], ["C", "18f", 0.0189, 0.3073, 0.3918], ["O", "18f", 0.0084, 0.8259, 0.1439], ["O", "18f", 0.0351, 0.2759, 0.7602], ["O", "18f", 0.0573, 0.4929, 0.2683], ["O", "18f", 0.0589, 0.858, 0.3186]], "relaxed_in": "r²SCAN+rVV10", "starting_structure": "a measured one from the Crystallography Open Database"}, "ground_state": {"method": "r²SCAN+rVV10", "program": "dft", "energy_above_hull_meV_per_atom": 74, "band_gap_eV": 4.5, "magnetic_order": "none"}, "notes_on_the_results": {"notes": ["With 2% less and more volume (steps of 0.02 in ln V), and the shape and atoms relaxed, the pressure changes by +0.74 and −0.74 GPa, which is a bulk modulus of 37.0 GPa. Each 1% of volume changes a by 0.18% and c by 0.63%.", "The r²SCAN+rVV10 gap changes by −35 meV when squeezed and by +28 meV when stretched, so dE/d ln V is 1.57 eV and dE/dP is −42.5 meV per GPa.", "The least direct gap changes by −39 meV when squeezed and by +32 meV when stretched, so its dE/d ln V is 1.78 eV and its dE/dP is −48.2 meV per GPa."]}, "run_times": {"this_property": ["r²SCAN+rVV10 relaxation in a fixed cell, 7 runs (53 atoms, 80 k-points): from 32 s (4 steps) to 68 s (8 steps) on 16 vCPUs (AMD EPYC), summing to 5.7 min.", "r²SCAN+rVV10 single point with band energies, 3 runs (53 atoms, 3×3×3 k-mesh, bands at 26 k-points): 20 to 23 s each on 16 vCPUs (AMD EPYC), summing to 65 s.", "Together these used 1.8 vCPU-hours."]}}